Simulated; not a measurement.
{"formula": "HfTaC2", "space_group": "P4/mmm", "property": "surface energy and work function", "of": {"face": "(1 0 0)", "termination": "half a plane of TaC, with HfC at 1.61 Å beneath it as cut"}, "method": {"name": "r²SCAN on a slab", "program": "dft", "known_error": "In our r²SCAN tests, work functions were 0.2 eV too low on average and up to 0.7 (37 faces of 16 crystals), and five elements' mean surface energies within 21% of measurement; compounds' are untested."}, "notes": ["The surface stress is rough: in our test on one face of a metal, it went from 0.8 to 1.9 N/m with the mesh and the thickness.", "The cut leaves half of one plane on each side, and a face that ends in a whole plane can have very different values.", "The slab is bare and stoichiometric. A learned potential (PET-OMat) chose its cut and starting positions, from which r²SCAN relaxed it. A reconstruction may have been missed, and no other thickness was tried.", "The values leave out spin–orbit coupling."], "values": {"surface_energy_J_per_m2": 2.65, "work_function_eV": 3.8, "tensile_surface_stress_averaged_over_directions_N_per_m": 0.6, "outer_atoms_move_out_from_slab_middle_A": {"Ta": -0.33, "C": -0.07}}, "structure": {"cell": {"a": 3.216, "c": 4.529}, "sites": [["Hf", "1a", 0, 0, 0], ["Ta", "1d", 0.5, 0.5, 0.5], ["C", "1b", 0, 0, 0.5], ["C", "1c", 0.5, 0.5, 0]], "relaxed_in": "r²SCAN", "starting_structure": "a calculated one from the Open Quantum Materials Database", "slab": {"atoms": 40, "thickness_A": 16.1, "surface_cell": {"a": 4.53, "b": 6.43, "gamma": 90.0}}}, "ground_state": {"method": "r²SCAN", "program": "dft", "energy_above_hull_meV_per_atom": 27, "magnetic_order": "none"}, "notes_on_the_results": {"notes": ["The cut breaks 27.5 Hf–Ta (3.21 Å), 13.7 Hf–C (2.27 Å), 13.7 Ta–C (2.27 Å), 13.7 Ta–Ta (3.22 Å) and 6.9 Hf–Hf (3.22 Å) bonds per nm², for the two new faces together.", "Another cut of this face gives 2.58 J/m².", "The remaining notes are on the crystal's structure and ground state.", "The crystal lies 27 meV per atom above another structure of this formula, one from the Materials Project in space group R-3m."]}, "run_times": {"this_property": ["The learned potential PET-OMat, first guess at the structure, which DFT may not use (4 atoms): 7 s on 4 vCPUs (Intel Xeon).", "The learned potential PET-OMat, screening and relaxations of candidate slabs, 3 runs (at most 112 atoms): from 23 s (1 face) to 76 s (13 faces) on 16 vCPUs (Intel Xeon), summing to 2.1 min.", "r²SCAN relaxation in a fixed cell, 4 runs (cell with vacuum): from 13 s (12 atoms, 144 k-points, 5 steps) to 41 s (40 atoms, 48 k-points, 5 steps) on 16 vCPUs (AMD EPYC), summing to 1.9 min.", "r²SCAN single point, 4 runs: from 12 s (8 atoms, 2,268 k-points) to 45 s (40 atoms, 108 k-points, cell with vacuum) on 16 vCPUs (AMD EPYC), summing to 2.2 min.", "r²SCAN single point, 3 runs: from 14 s (4 atoms, 4,335 k-points) to 38 s (4 atoms, 4,176 k-points) on 4 vCPUs (AMD EPYC), summing to 83 s.", "Together these used 1.8 vCPU-hours.", "These runs were for 4 cuts of its faces together."]}}